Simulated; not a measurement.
{"formula": "Ta3InB2", "space_group": "P6_3/mmc", "property": "electric field gradients and quadrupole couplings", "method": {"name": "r²SCAN", "program": "dft", "known_error": "In our tests on 74 crystals, 83 quadrupole couplings of various elements lay typically 10% from the measured ones, and within 25% four times in five, though small ones can be far off."}, "notes": ["The gradients are for atoms at rest. Vzz is the tensor's principal value of largest size. A coupling is the size of eQVzz/h, for the isotope's tabulated quadrupole moment Q (Stone, IAEA, INDC(NDS)-0833, 2021). A site's number counts its element's sites in the structure's order.", "Spin–orbit coupling is left out, which can move the gradients at and beside Ta and In. In our tests it moved some heavy elements' by next to nothing, and Bi's in Bi₂Se₃ by over half."], "caution": "Some of these results are doubtful; see the notes after them.", "structure": {"cell": {"a": 3.266, "c": 19.427}, "sites": [["Ta", "2a", 0, 0, 0], ["Ta", "4f", "1/3", "2/3", 0.1276], ["In", "2b", 0, 0, 0.25], ["B", "4f", "1/3", "2/3", 0.5689]], "relaxed_in": "r²SCAN", "starting_structure": "a calculated one from the Open Quantum Materials Database"}, "values": {"sites": {"Ta1": {"Vzz_1e21_V_per_m2": -5.61, "asymmetry": 0.0, "isotope": "181Ta", "quadrupole_coupling_size_MHz": 430, "highest_NQR_line_MHz": 92.1}, "Ta2": {"Vzz_1e21_V_per_m2": 15.1, "asymmetry": 0.0, "isotope": "181Ta", "quadrupole_coupling_size_MHz": 1155, "highest_NQR_line_MHz": 248}, "In": {"Vzz_1e21_V_per_m2": -20.2, "asymmetry": 0.0, "Vzz_axis": "along c", "isotope": "115In", "quadrupole_coupling_size_MHz": 377, "highest_NQR_line_MHz": 62.8}, "B": {"Vzz_1e21_V_per_m2": 0.27, "asymmetry": 0.0, "isotope": "11B", "quadrupole_coupling_size_MHz": 0.262, "highest_NQR_line_MHz": 0.131}}}, "ground_state": {"method": "r²SCAN", "program": "dft", "energy_above_hull_meV_per_atom": 73, "magnetic_order": "none"}, "notes_on_the_results": {"notes": ["By Löwdin's projections, In's p orbital along the axis of Vzz holds 0.98 electrons, and the two across it 0.66 each on average. These counts move charge from anions to cations, so they compare only between sites with like neighbours, and to about 0.03 electron. In our tests such counts followed large changes of a gradient, but not always those of about 10%.", "At Ta1, Ta2 and B, a coarser mesh of k-points may change the gradient by up to a quarter, or by 0.04 × 10²¹ V/m² where it is small."]}, "run_times": {"this_property": ["r²SCAN single point with electric field gradients (12 atoms, 1,444 k-points): 6 s on 16 vCPUs (AMD EPYC).", "r²SCAN single point with electric field gradients (12 atoms, 675 k-points): 11 s on 4 vCPUs (Intel Xeon).", "r²SCAN single point (12 atoms, 675 k-points): 19 s on 4 vCPUs (Intel Xeon).", "Together these used 3.6 vCPU-minutes."]}}